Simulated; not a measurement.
{"formula": "CaMg2S3", "space_group": "P-3m1", "property": "refractive index and optical absorption", "method": {"name": "r²SCAN by independent particles, moved to HSE06's gap, without excitons, local fields, phonons or spin–orbit coupling", "program": "dft", "known_error": "In our tests on 54 crystals with direct gaps over 1.2 eV, it missed the refractive index measured below the gap by 3% on average, while Abbe numbers were about a quarter too high, and absorption near the edge was often only half the measured."}, "notes": ["The onsets share the error of HSE06's gap. In our tests on 150 semiconductors to which it gave 1 to 4 eV, HSE06 missed the measured gap by 0.3 eV on average, and was up to about 1 eV too narrow in ionic ones.", "The remaining notes are on the crystal's structure and ground state.", "The gap in r²SCAN is typically 20 to 30% too narrow, by our tests."], "structure": {"cell": {"a": 3.796, "c": 9.31}, "sites": [["Ca", "1a", 0, 0, 0], ["Mg", "2d", "1/3", "2/3", 0.3408], ["S", "1b", 0, 0, 0.5], ["S", "2d", "1/3", "2/3", 0.815]], "relaxed_in": "r²SCAN", "starting_structure": "a calculated one from the Open Quantum Materials Database"}, "values": {"refractive_index_at_long_wavelengths": 2.2, "electronic_permittivity": 4.84, "refractive_index_at_589_nm": 2.28, "refractive_index_at_589_nm_by_polarisation": {"across c": 2.27, "along c": 2.28}, "birefringence_at_long_wavelengths": 0.007, "birefringence_at_589_nm": 0.008, "abbe_number": 23, "onset_of_direct_absorption_at_1_per_μm_eV": 4.51, "onset_above_band_gap_eV": 0.64, "onset_of_direct_absorption_at_10_per_μm_eV": 5.08, "direct_absorption_at_589_nm_per_μm": 0, "efficiency_of_an_ideal_solar_cell_0.5_μm_thick_by_direct_absorption_percent": 0.0}, "ground_state": {"method": "r²SCAN", "program": "dft", "energy_above_hull_meV_per_atom": 28, "magnetic_order": "none"}, "notes_on_the_results": {"notes": ["Every transition is moved up by 0.52 eV, which makes the least direct gap 4.49 eV, as in HSE06. The band gap in HSE06 is 3.87 eV, and without phonons nothing is absorbed between the two.", "The transition across r²SCAN's least direct gap, at M, is allowed: its Kane energy 2|p|²/m is 1.06 eV, as a mean over polarisations (1.6 across c and 0.00 along c).", "Some polarisation reaches 1 per μm at 4.50 eV, and at 4.65 eV all of them do, a spread of 0.15 eV. By axis, it is first reached at 4.50 eV across c and 4.65 eV along c.", "Up to 11 eV, the mean ε₂, smoothed, has a peak of 10 at 7.0 eV."]}, "run_times": {"this_property": ["HSE06 single point with band energies (6 atoms, 50 k-points, bands at 2 k-points): 7 s on 16 vCPUs (AMD EPYC).", "r²SCAN single point with independent-particle optics, 2 runs (6 atoms, 144 k-points): 7 s (1 k-point for the optics, 18 empty bands) and 35 s (29 empty bands) on 4 vCPUs (AMD EPYC).", "Together these used 4.7 vCPU-minutes."]}}